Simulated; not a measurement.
{"material": "amorphous Nb₂Si₂O₉ on 4H-SiC", "family": "amorphous insulators on GaN and silicon carbide", "design": {"channel": "4H-SiC", "host": "Nb", "guest": "Si", "share": 0.5, "nitrogen": 0}, "what": "one periodic stack of amorphous Nb₂Si₂O₉ and 4H-SiC(0001), with two interfaces", "formula": "Nb16C120H24O84Si136", "method": "Quenched from the melt with the learned potential PET-MAD, and partly relaxed in r²SCAN with the channel's inner planes held. The barriers use this stack's line-up, HSE06 edges for the channel, and dielectric-dependent PBE0 edges for the vibrating glass. The channel is two mirrored halves, whose backs are capped with hydrogen and face each other across a gap.", "check_against_measurements": {"summary": "Barriers for holes were compared with 18 photoemission values from three groups, mostly of simple oxides on GaN. A change of insulator within one group's values was 0.63 eV off, against 1.03 eV for predicting no change, but among the metal oxides alone it was hardly better than predicting no change. Barriers for electrons failed the same check (1.6 eV off, no better than no change), and oxynitrides, the interface's own dipole and the other properties are unchecked.", "properties": {"barrier for holes": {"bar": "missed, with an error in a change of 0.63 eV, where 0.5 was allowed and predicting no change gives 1.03", "least_change_taken_as_resolved": "0.65 eV"}}, "failed": {"barrier for electrons": "an error in a change of 1.63 eV, against a bar of 0.50 and 1.60 for predicting no change"}}, "known_limit": "Against 12 measured cases on GaN and SiC, ten of this method's conduction edges were within about 0.8 eV, as often high as low. MgO's was about 3 eV too low, and that of an oxide of Al and Ti 1.5 eV too high. So a change in the barrier for electrons between insulators was no better than predicting none.", "caveats": ["By our own rule, a cell is partly crystallised if its cations' strongest Bragg peak is over half a perfect crystal's. Glassy ones have 0.15 to 0.4 of it, and some lie between.", "The hybrid's gaps of these glasses can miss those of real films by about 2 eV either way. Silica's is 9.9 eV against a measured 8.9 (Afanas'ev and Stesmans, 2000), and MgO's barriers on GaN are 2.3 eV for holes and 0.1 for electrons, against a measured 1.2 and 2.8 (Supardan and colleagues, 2019)."], "against_photoemission": "This very pair wasn't compared. In the check's SiO₂ on 4H-SiC, the insulator's conduction edge over the channel's valence edge is 0.13 eV above one group's measured value, and the barrier for holes is 0.88 eV above one group's measured value. This design may miss by another amount.", "quench_ps": 13.8, "partly_crystallised": false, "strongest_bragg_peak_of_the_cations": 0.191, "barriers_ev": {"electrons": 0.659, "holes": 2.886}, "r2scan_gap_at_one_k_point_ev": 1.885, "largest_force_left_ev_angstrom": 0.264, "structure_from_learned_potential": {"lattice_angstrom": [[9.228, 5.328, 0.0], [-9.228, 5.328, 0.0], [0.0, 0.0, 49.639]], "sites_fractional": [["Si", 0.9974, 0.4995, 0.5504], ["Si", 0.1627, 0.833, 0.5509], ["Si", 0.0006, 0.0032, 0.5513], ["Si", 0.1682, 0.3387, 0.5506], ["Si", 0.3299, 0.6697, 0.5521], ["Si", 0.3337, 0.175, 0.5545], ["Si", 0.4967, 0.502, 0.5546], ["Si", 0.6734, 0.8378, 0.5537], ["Si", 0.5041, 0.0032, 0.5529], ["Si", 0.6656, 0.3345, 0.5521], ["Si", 0.8291, 0.6666, 0.5532], ["Si", 0.835, 0.1653, 0.5529], ["C", 0.165, 0.6677, 0.5378], ["C", 0.3338, 0.0049, 0.5413], ["C", 0.1693, 0.1709, 0.5395], ["C", 0.3351, 0.5056, 0.5394], ["C", 0.5014, 0.8351, 0.5409], ["C", 0.4989, 0.3368, 0.5403], ["C", 0.663, 0.6663, 0.5403], ["C", 0.8344, 0.0021, 0.5387], ["C", 0.6692, 0.1687, 0.5397], ["C", 0.8312, 0.5009, 0.5396], ["C", 0.997, 0.8338, 0.5394], ["C", 0.9987, 0.3332, 0.5393], ["Si", 0.1666, 0.6668, 0.5007], ["Si", 0.3337, 0.0016, 0.5022], ["Si", 0.1677, 0.1674, 0.5015], ["Si", 0.3345, 0.5015, 0.5015], ["Si", 0.5005, 0.8336, 0.5021], ["Si", 0.4994, 0.3341, 0.502], ["Si", 0.6655, 0.6662, 0.5022], ["Si", 0.8331, 0.0001, 0.5013], ["Si", 0.6673, 0.1668, 0.5017], ["Si", 0.8326, 0.5003, 0.5015], ["Si", 0.9988, 0.8329, 0.5015], ["Si", 0.9994, 0.3328, 0.5013], ["C", 0.1667, 0.5, 0.4888], ["C", 0.3333, 0.8333, 0.4888], ["C", 0.1667, 1.0, 0.4888], ["C", 0.3333, 0.3333, 0.4888], ["C", 0.5, 0.6667, 0.4888], ["C", 0.5, 0.1667, 0.4888], ["C", 0.6667, 0.5, 0.4888], ["C", 0.8333, 0.8333, 0.4888], ["C", 0.6667, 1.0, 0.4888], ["C", 0.8333, 0.3333, 0.4888], ["C", 0.0, 0.6667, 0.4888], ["C", 0.0, 0.1667, 0.4888], ["Si", 0.1667, 0.5, 0.4506], ["Si", 0.3333, 0.8333, 0.4506], ["Si", 0.1667, 1.0, 0.4506], ["Si", 0.3333, 0.3333, 0.4506], ["Si", 0.5, 0.6667, 0.4506], ["Si", 0.5, 0.1667, 0.4506], ["Si", 0.6667, 0.5, 0.4506], ["Si", 0.8333, 0.8333, 0.4506], ["Si", 0.6667, 1.0, 0.4506], ["Si", 0.8333, 0.3333, 0.4506], ["Si", 0.0, 0.6667, 0.4506], ["Si", 0.0, 0.1667, 0.4506], ["C", 0.1667, 0.6667, 0.4379], ["C", 0.3333, 0.0, 0.4379], ["C", 0.1667, 0.1667, 0.4379], ["C", 0.3333, 0.5, 0.4379], ["C", 0.5, 0.8333, 0.4379], ["C", 0.5, 0.3333, 0.4379], ["C", 0.6667, 0.6667, 0.4379], ["C", 0.8333, 0.0, 0.4379], ["C", 0.6667, 0.1667, 0.4379], ["C", 0.8333, 0.5, 0.4379], ["C", 0.0, 0.8333, 0.4379], ["C", 0.0, 0.3333, 0.4379], ["Si", 0.1667, 0.6667, 0.3999], ["Si", 0.3333, 0.0, 0.3999], ["Si", 0.1667, 0.1667, 0.3999], ["Si", 0.3333, 0.5, 0.3999], ["Si", 0.5, 0.8333, 0.3999], ["Si", 0.5, 0.3333, 0.3999], ["Si", 0.6667, 0.6667, 0.3999], ["Si", 0.8333, 0.0, 0.3999], ["Si", 0.6667, 0.1667, 0.3999], ["Si", 0.8333, 0.5, 0.3999], ["Si", 0.0, 0.8333, 0.3999], ["Si", 0.0, 0.3333, 0.3999], ["C", 1.0, 0.5, 0.3873], ["C", 0.1667, 0.8333, 0.3873], ["C", 0.0, 0.0, 0.3873], ["C", 0.1667, 0.3333, 0.3873], ["C", 0.3333, 0.6667, 0.3873], ["C", 0.3333, 0.1667, 0.3873], ["C", 0.5, 0.5, 0.3873], ["C", 0.6667, 0.8333, 0.3873], ["C", 0.5, 1.0, 0.3873], ["C", 0.6667, 0.3333, 0.3873], ["C", 0.8333, 0.6667, 0.3873], ["C", 0.8333, 0.1667, 0.3873], ["Si", 1.0, 0.5, 0.3492], ["Si", 0.1667, 0.8333, 0.3492], ["Si", 0.0, 0.0, 0.3492], ["Si", 0.1667, 0.3333, 0.3492], ["Si", 0.3333, 0.6667, 0.3492], ["Si", 0.3333, 0.1667, 0.3492], ["Si", 0.5, 0.5, 0.3492], ["Si", 0.6667, 0.8333, 0.3492], ["Si", 0.5, 1.0, 0.3492], ["Si", 0.6667, 0.3333, 0.3492], ["Si", 0.8333, 0.6667, 0.3492], ["Si", 0.8333, 0.1667, 0.3492], ["C", 0.1667, 0.6667, 0.3365], ["C", 0.3333, 0.0, 0.3365], ["C", 0.1667, 0.1667, 0.3365], ["C", 0.3333, 0.5, 0.3365], ["C", 0.5, 0.8333, 0.3365], ["C", 0.5, 0.3333, 0.3365], ["C", 0.6667, 0.6667, 0.3365], ["C", 0.8333, 0.0, 0.3365], ["C", 0.6667, 0.1667, 0.3365], ["C", 0.8333, 0.5, 0.3365], ["C", 0.0, 0.8333, 0.3365], ["C", 0.0, 0.3333, 0.3365], ["H", 0.1667, 0.6667, 0.3149], ["H", 0.3333, 0.0, 0.3149], ["H", 0.1667, 0.1667, 0.3149], ["H", 0.3333, 0.5, 0.3149], ["H", 0.5, 0.8333, 0.3149], ["H", 0.5, 0.3333, 0.3149], ["H", 0.6667, 0.6667, 0.3149], ["H", 0.8333, 0.0, 0.3149], ["H", 0.6667, 0.1667, 0.3149], ["H", 0.8333, 0.5, 0.3149], ["H", 0.0, 0.8333, 0.3149], ["H", 0.0, 0.3333, 0.3149], ["Si", 0.9959, 0.506, 0.9993], ["Si", 0.1695, 0.8356, 0.9999], ["Si", 0.0087, 0.0055, 0.9995], ["Si", 0.1685, 0.3341, 0.0015], ["Si", 0.3295, 0.6662, 0.9999], ["Si", 0.3349, 0.1731, 0.0026], ["Si", 0.5018, 0.5083, 0.0002], ["Si", 0.6657, 0.8449, 0.0003], ["Si", 0.496, 0.0036, 0.9999], ["Si", 0.6704, 0.3379, 0.9997], ["Si", 0.8282, 0.6691, 0.9999], ["Si", 0.8389, 0.1726, 0.0006], ["C", 0.1653, 0.6679, 0.0125], ["C", 0.3319, 0.0033, 0.0135], ["C", 0.167, 0.1693, 0.0144], ["C", 0.3345, 0.5031, 0.0129], ["C", 0.4955, 0.8355, 0.0125], ["C", 0.5045, 0.3412, 0.0124], ["C", 0.6663, 0.6752, 0.0125], ["C", 0.8387, 0.0051, 0.0121], ["C", 0.6679, 0.1684, 0.0118], ["C", 0.8322, 0.5052, 0.0131], ["C", 0.9998, 0.8338, 0.0113], ["C", 0.0023, 0.3407, 0.0124], ["Si", 0.1663, 0.6666, 0.0506], ["Si", 0.3329, 0.0, 0.0511], ["Si", 0.1662, 0.1667, 0.0515], ["Si", 0.3338, 0.5006, 0.0509], ["Si", 0.4988, 0.8334, 0.0506], ["Si", 0.5013, 0.3353, 0.0507], ["Si", 0.6666, 0.6681, 0.0507], ["Si", 0.8346, 0.0009, 0.0505], ["Si", 0.6668, 0.1669, 0.0504], ["Si", 0.8333, 0.5011, 0.0508], ["Si", 0.9999, 0.8332, 0.0503], ["Si", 0.0003, 0.3349, 0.0507], ["C", 0.1667, 0.5, 0.0633], ["C", 0.3333, 0.8333, 0.0633], ["C", 0.1667, 1.0, 0.0633], ["C", 0.3333, 0.3333, 0.0633], ["C", 0.5, 0.6667, 0.0633], ["C", 0.5, 0.1667, 0.0633], ["C", 0.6667, 0.5, 0.0633], ["C", 0.8333, 0.8333, 0.0633], ["C", 0.6667, 1.0, 0.0633], ["C", 0.8333, 0.3333, 0.0633], ["C", 0.0, 0.6667, 0.0633], ["C", 0.0, 0.1667, 0.0633], ["Si", 0.1667, 0.5, 0.1014], ["Si", 0.3333, 0.8333, 0.1014], ["Si", 0.1667, 1.0, 0.1014], ["Si", 0.3333, 0.3333, 0.1014], ["Si", 0.5, 0.6667, 0.1014], ["Si", 0.5, 0.1667, 0.1014], ["Si", 0.6667, 0.5, 0.1014], ["Si", 0.8333, 0.8333, 0.1014], ["Si", 0.6667, 1.0, 0.1014], ["Si", 0.8333, 0.3333, 0.1014], ["Si", 0.0, 0.6667, 0.1014], ["Si", 0.0, 0.1667, 0.1014], ["C", 0.1667, 0.6667, 0.1142], ["C", 0.3333, 0.0, 0.1142], ["C", 0.1667, 0.1667, 0.1142], ["C", 0.3333, 0.5, 0.1142], ["C", 0.5, 0.8333, 0.1142], ["C", 0.5, 0.3333, 0.1142], ["C", 0.6667, 0.6667, 0.1142], ["C", 0.8333, 0.0, 0.1142], ["C", 0.6667, 0.1667, 0.1142], ["C", 0.8333, 0.5, 0.1142], ["C", 0.0, 0.8333, 0.1142], ["C", 0.0, 0.3333, 0.1142], ["Si", 0.1667, 0.6667, 0.1522], ["Si", 0.3333, 0.0, 0.1522], ["Si", 0.1667, 0.1667, 0.1522], ["Si", 0.3333, 0.5, 0.1522], ["Si", 0.5, 0.8333, 0.1522], ["Si", 0.5, 0.3333, 0.1522], ["Si", 0.6667, 0.6667, 0.1522], ["Si", 0.8333, 0.0, 0.1522], ["Si", 0.6667, 0.1667, 0.1522], ["Si", 0.8333, 0.5, 0.1522], ["Si", 0.0, 0.8333, 0.1522], ["Si", 0.0, 0.3333, 0.1522], ["C", 1.0, 0.5, 0.1647], ["C", 0.1667, 0.8333, 0.1647], ["C", 0.0, 0.0, 0.1647], ["C", 0.1667, 0.3333, 0.1647], ["C", 0.3333, 0.6667, 0.1647], ["C", 0.3333, 0.1667, 0.1647], ["C", 0.5, 0.5, 0.1647], ["C", 0.6667, 0.8333, 0.1647], ["C", 0.5, 1.0, 0.1647], ["C", 0.6667, 0.3333, 0.1647], ["C", 0.8333, 0.6667, 0.1647], ["C", 0.8333, 0.1667, 0.1647], ["Si", 1.0, 0.5, 0.2029], ["Si", 0.1667, 0.8333, 0.2029], ["Si", 0.0, 0.0, 0.2029], ["Si", 0.1667, 0.3333, 0.2029], ["Si", 0.3333, 0.6667, 0.2029], ["Si", 0.3333, 0.1667, 0.2029], ["Si", 0.5, 0.5, 0.2029], ["Si", 0.6667, 0.8333, 0.2029], ["Si", 0.5, 1.0, 0.2029], ["Si", 0.6667, 0.3333, 0.2029], ["Si", 0.8333, 0.6667, 0.2029], ["Si", 0.8333, 0.1667, 0.2029], ["C", 0.1667, 0.6667, 0.2156], ["C", 0.3333, 0.0, 0.2156], ["C", 0.1667, 0.1667, 0.2156], ["C", 0.3333, 0.5, 0.2156], ["C", 0.5, 0.8333, 0.2156], ["C", 0.5, 0.3333, 0.2156], ["C", 0.6667, 0.6667, 0.2156], ["C", 0.8333, 0.0, 0.2156], ["C", 0.6667, 0.1667, 0.2156], ["C", 0.8333, 0.5, 0.2156], ["C", 0.0, 0.8333, 0.2156], ["C", 0.0, 0.3333, 0.2156], ["H", 0.1667, 0.6667, 0.2372], ["H", 0.3333, 0.0, 0.2372], ["H", 0.1667, 0.1667, 0.2372], ["H", 0.3333, 0.5, 0.2372], ["H", 0.5, 0.8333, 0.2372], ["H", 0.5, 0.3333, 0.2372], ["H", 0.6667, 0.6667, 0.2372], ["H", 0.8333, 0.0, 0.2372], ["H", 0.6667, 0.1667, 0.2372], ["H", 0.8333, 0.5, 0.2372], ["H", 0.0, 0.8333, 0.2372], ["H", 0.0, 0.3333, 0.2372], ["O", 0.2063, 0.7768, 0.9093], ["O", 0.6905, 0.579, 0.6403], ["O", 0.3331, 0.9833, 0.6244], ["Si", 0.138, 0.6081, 0.7308], ["Nb", 0.1335, 0.7633, 0.8307], ["Si", 0.2368, 0.5001, 0.8357], ["O", 0.0997, 0.298, 0.7336], ["O", 0.5821, 0.7576, 0.6319], ["Si", 0.2136, 0.2317, 0.6746], ["O", 0.0095, 0.5103, 0.5834], ["O", 0.057, 0.6272, 0.757], ["O", 0.5986, 0.6895, 0.7376], ["Nb", 0.5116, 0.1655, 0.6072], ["Nb", 0.3688, 0.402, 0.8868], ["O", 0.2829, 0.1896, 0.8814], ["O", 0.3135, 0.6471, 0.9665], ["O", 0.3146, 0.2708, 0.6479], ["Si", 0.2543, 0.4216, 0.7455], ["O", 0.0356, 0.4767, 0.7101], ["O", 0.3321, 0.1818, 0.9702], ["O", 0.2139, 0.6415, 0.8325], ["O", 0.5382, 0.4741, 0.8739], ["O", 0.4768, 0.492, 0.5883], ["O", 0.4731, 0.998, 0.9676], ["Si", 0.8888, 0.0625, 0.6757], ["O", 0.8281, 0.0719, 0.6468], ["O", 0.0419, 0.1429, 0.922], ["Nb", 0.8265, 0.4714, 0.9384], ["Nb", 0.7242, 0.7078, 0.6156], ["Nb", 0.2178, 0.9403, 0.7094], ["O", 0.6518, 0.3208, 0.5849], ["O", 0.0105, 0.0172, 0.5836], ["O", 0.2107, 0.7623, 0.7155], ["O", 0.3293, 0.5192, 0.6335], ["O", 0.1796, 0.3268, 0.9688], ["O", 0.8651, 0.1858, 0.9676], ["Si", 0.636, 0.8712, 0.9356], ["Si", 0.1451, 0.6583, 0.5944], ["Nb", 0.297, 0.3561, 0.6128], ["O", 0.2676, 0.5783, 0.7397], ["O", 0.6908, 0.349, 0.9674], ["O", 0.0435, 0.0186, 0.967], ["Si", 0.0582, 0.7552, 0.8948], ["O", 0.4909, 0.6311, 0.6798], ["Nb", 0.9143, 0.2064, 0.9315], ["O", 0.9364, 0.6385, 0.915], ["O", 0.0316, 0.6913, 0.8637], ["O", 0.5591, 0.3267, 0.7348], ["O", 0.7986, 0.6559, 0.9664], ["O", 0.29, 0.1909, 0.7], ["O", 0.0804, 0.0894, 0.8467], ["O", 0.2858, 0.1635, 0.7577], ["O", 0.9495, 0.8086, 0.7721], ["O", 0.1256, 0.6648, 0.6267], ["O", 0.8218, 0.3197, 0.9196], ["O", 0.3865, 0.5489, 0.8193], ["O", 0.3869, 0.4041, 0.7327], ["Si", 0.4453, 0.6663, 0.6499], ["O", 0.3924, 0.5671, 0.912], ["O", 0.721, 0.5896, 0.7098], ["O", 0.0548, 0.0988, 0.7949], ["O", 0.8146, 0.6578, 0.5855], ["O", 0.0891, 0.9418, 0.7327], ["O", 0.0701, 0.9155, 0.8907], ["O", 0.5959, 0.2063, 0.6377], ["Nb", 0.2737, 0.4887, 0.9408], ["O", 0.2988, 0.0396, 0.9271], ["Si", 0.6542, 0.6085, 0.9463], ["Nb", 0.9113, 0.0617, 0.6117], ["O", 0.8479, 0.1576, 0.5858], ["O", 0.9795, 0.6479, 0.8069], ["O", 0.8856, 0.8799, 0.6276], ["O", 0.7856, 0.5364, 0.7648], ["Si", 0.1677, 0.0387, 0.8673], ["O", 0.053, 0.0865, 0.6743], ["O", 0.3921, 0.0714, 0.7238], ["O", 0.7884, 0.9066, 0.6915], ["O", 0.7022, 0.8506, 0.5857], ["O", 0.3182, 0.3292, 0.9277], ["Nb", 0.1237, 0.9965, 0.7741], ["O", 0.1947, 0.9148, 0.7981], ["O", 0.7541, 0.0237, 0.922], ["O", 0.1795, 0.361, 0.6836], ["O", 0.1054, 0.3397, 0.8252], ["O", 0.1854, 0.8313, 0.9669], ["O", 0.1716, 0.8977, 0.6719], ["O", 0.6618, 0.8729, 0.9682], ["O", 0.8992, 0.1923, 0.6953], ["Nb", 0.202, 0.1348, 0.9411], ["O", 0.0948, 0.4121, 0.9258], ["O", 0.2278, 0.949, 0.8495], ["O", 0.5091, 0.5356, 0.9665], ["O", 0.2984, 0.6688, 0.5851], ["O", 0.3749, 0.7681, 0.6587], ["Nb", 0.3291, 0.8881, 0.939], ["O", 0.6655, 0.739, 0.9282], ["Si", 0.3807, 0.4286, 0.7985], ["Si", 0.9451, 0.6553, 0.7748], ["Nb", 0.6558, 0.7141, 0.7017], ["O", 0.9759, 0.5124, 0.9664], ["O", 0.6594, 0.4876, 0.928], ["Nb", 0.2513, 0.8321, 0.6459], ["O", 0.2542, 0.4036, 0.7774], ["O", 0.5291, 0.4807, 0.7825], ["O", 0.4813, 0.8519, 0.9269], ["O", 0.1875, 0.357, 0.5831], ["O", 0.1495, 0.8048, 0.5835], ["O", 0.5195, 0.018, 0.5859], ["O", 0.3454, 0.1991, 0.5889], ["Nb", 0.6205, 0.5141, 0.7472], ["Si", 0.3822, 0.2313, 0.7296], ["O", 0.0895, 0.2124, 0.6228], ["Si", 0.1326, 0.2014, 0.8213], ["Si", 0.0483, 0.3319, 0.7046], ["O", 0.3091, 0.2772, 0.8162], ["O", 0.2562, 0.4633, 0.8663]]}, "structure_after_r2scan": {"lattice_angstrom": [[9.228, 5.328, 0.0], [-9.228, 5.328, 0.0], [0.0, 0.0, 49.639]], "sites_fractional": [["Si", 0.9965, 0.497, 0.55], ["Si", 0.1632, 0.8308, 0.551], ["Si", 0.9995, 0.0009, 0.5516], ["Si", 0.1684, 0.3354, 0.5505], ["Si", 0.3292, 0.666, 0.5519], ["Si", 0.3322, 0.1721, 0.5541], ["Si", 0.5039, 0.505, 0.5543], ["Si", 0.6711, 0.8348, 0.5527], ["Si", 0.5028, 0.0009, 0.5526], ["Si", 0.6632, 0.3303, 0.552], ["Si", 0.8295, 0.6634, 0.5529], ["Si", 0.832, 0.1623, 0.5522], ["C", 0.1648, 0.6658, 0.5378], ["C", 0.333, 0.0026, 0.5413], ["C", 0.1674, 0.1672, 0.5395], ["C", 0.3362, 0.5031, 0.5399], ["C", 0.5003, 0.8325, 0.5408], ["C", 0.4982, 0.3352, 0.5404], ["C", 0.6667, 0.6677, 0.5396], ["C", 0.8335, 0.9995, 0.5386], ["C", 0.6676, 0.1662, 0.5393], ["C", 0.8299, 0.4975, 0.5395], ["C", 0.9976, 0.8322, 0.5399], ["C", 0.9984, 0.3307, 0.5394], ["Si", 0.1664, 0.6664, 0.5007], ["Si", 0.3334, 0.0012, 0.5021], ["Si", 0.1674, 0.1665, 0.5014], ["Si", 0.3347, 0.5011, 0.5017], ["Si", 0.5003, 0.833, 0.502], ["Si", 0.4992, 0.3338, 0.502], ["Si", 0.6664, 0.6667, 0.5017], ["Si", 0.8331, 0.9995, 0.5012], ["Si", 0.667, 0.1665, 0.5015], ["Si", 0.8322, 0.4995, 0.5014], ["Si", 0.9989, 0.8327, 0.5016], ["Si", 0.9993, 0.3323, 0.5013], ["C", 0.1667, 0.5, 0.4888], ["C", 0.3333, 0.8333, 0.4888], ["C", 0.1667, 1.0, 0.4888], ["C", 0.3333, 0.3333, 0.4888], ["C", 0.5, 0.6667, 0.4888], ["C", 0.5, 0.1667, 0.4888], ["C", 0.6667, 0.5, 0.4888], ["C", 0.8333, 0.8333, 0.4888], ["C", 0.6667, 1.0, 0.4888], ["C", 0.8333, 0.3333, 0.4888], ["C", 0.0, 0.6667, 0.4888], ["C", 0.0, 0.1667, 0.4888], ["Si", 0.1667, 0.5, 0.4506], ["Si", 0.3333, 0.8333, 0.4506], ["Si", 0.1667, 1.0, 0.4506], ["Si", 0.3333, 0.3333, 0.4506], ["Si", 0.5, 0.6667, 0.4506], ["Si", 0.5, 0.1667, 0.4506], ["Si", 0.6667, 0.5, 0.4506], ["Si", 0.8333, 0.8333, 0.4506], ["Si", 0.6667, 1.0, 0.4506], ["Si", 0.8333, 0.3333, 0.4506], ["Si", 0.0, 0.6667, 0.4506], ["Si", 0.0, 0.1667, 0.4506], ["C", 0.1667, 0.6667, 0.4379], ["C", 0.3333, 0.0, 0.4379], ["C", 0.1667, 0.1667, 0.4379], ["C", 0.3333, 0.5, 0.4379], ["C", 0.5, 0.8333, 0.4379], ["C", 0.5, 0.3333, 0.4379], ["C", 0.6667, 0.6667, 0.4379], ["C", 0.8333, 0.0, 0.4379], ["C", 0.6667, 0.1667, 0.4379], ["C", 0.8333, 0.5, 0.4379], ["C", 0.0, 0.8333, 0.4379], ["C", 0.0, 0.3333, 0.4379], ["Si", 0.1667, 0.6667, 0.3999], ["Si", 0.3333, 0.0, 0.3999], ["Si", 0.1667, 0.1667, 0.3999], ["Si", 0.3333, 0.5, 0.3999], ["Si", 0.5, 0.8333, 0.3999], ["Si", 0.5, 0.3333, 0.3999], ["Si", 0.6667, 0.6667, 0.3999], ["Si", 0.8333, 0.0, 0.3999], ["Si", 0.6667, 0.1667, 0.3999], ["Si", 0.8333, 0.5, 0.3999], ["Si", 0.0, 0.8333, 0.3999], ["Si", 0.0, 0.3333, 0.3999], ["C", 1.0, 0.5, 0.3873], ["C", 0.1667, 0.8333, 0.3873], ["C", 0.0, 0.0, 0.3873], ["C", 0.1667, 0.3333, 0.3873], ["C", 0.3333, 0.6667, 0.3873], ["C", 0.3333, 0.1667, 0.3873], ["C", 0.5, 0.5, 0.3873], ["C", 0.6667, 0.8333, 0.3873], ["C", 0.5, 1.0, 0.3873], ["C", 0.6667, 0.3333, 0.3873], ["C", 0.8333, 0.6667, 0.3873], ["C", 0.8333, 0.1667, 0.3873], ["Si", 1.0, 0.5, 0.3492], ["Si", 0.1667, 0.8333, 0.3492], ["Si", 0.0, 0.0, 0.3492], ["Si", 0.1667, 0.3333, 0.3492], ["Si", 0.3333, 0.6667, 0.3492], ["Si", 0.3333, 0.1667, 0.3492], ["Si", 0.5, 0.5, 0.3492], ["Si", 0.6667, 0.8333, 0.3492], ["Si", 0.5, 1.0, 0.3492], ["Si", 0.6667, 0.3333, 0.3492], ["Si", 0.8333, 0.6667, 0.3492], ["Si", 0.8333, 0.1667, 0.3492], ["C", 0.1667, 0.6667, 0.3365], ["C", 0.3333, 0.0, 0.3365], ["C", 0.1667, 0.1667, 0.3365], ["C", 0.3333, 0.5, 0.3365], ["C", 0.5, 0.8333, 0.3365], ["C", 0.5, 0.3333, 0.3365], ["C", 0.6667, 0.6667, 0.3365], ["C", 0.8333, 0.0, 0.3365], ["C", 0.6667, 0.1667, 0.3365], ["C", 0.8333, 0.5, 0.3365], ["C", 0.0, 0.8333, 0.3365], ["C", 0.0, 0.3333, 0.3365], ["H", 0.1667, 0.6667, 0.3149], ["H", 0.3333, 0.0, 0.3149], ["H", 0.1667, 0.1667, 0.3149], ["H", 0.3333, 0.5, 0.3149], ["H", 0.5, 0.8333, 0.3149], ["H", 0.5, 0.3333, 0.3149], ["H", 0.6667, 0.6667, 0.3149], ["H", 0.8333, 0.0, 0.3149], ["H", 0.6667, 0.1667, 0.3149], ["H", 0.8333, 0.5, 0.3149], ["H", 0.0, 0.8333, 0.3149], ["H", 0.0, 0.3333, 0.3149], ["Si", 0.9956, 0.5015, 0.9992], ["Si", 0.1685, 0.831, 1.0], ["Si", 0.0077, 0.0011, 0.9996], ["Si", 0.1685, 0.3305, 0.0009], ["Si", 0.3291, 0.662, 0.9991], ["Si", 0.3344, 0.1685, 0.0023], ["Si", 0.5015, 0.5041, 0.0], ["Si", 0.6656, 0.8402, 0.0002], ["Si", 0.4956, 0.999, 0.9997], ["Si", 0.6695, 0.3333, 0.9998], ["Si", 0.8279, 0.6651, 0.9999], ["Si", 0.8384, 0.168, 0.0004], ["C", 0.1652, 0.664, 0.0123], ["C", 0.3318, 0.9997, 0.0134], ["C", 0.167, 0.1663, 0.0141], ["C", 0.3341, 0.4997, 0.0124], ["C", 0.4956, 0.8316, 0.0122], ["C", 0.5036, 0.3372, 0.0123], ["C", 0.666, 0.6714, 0.0124], ["C", 0.8379, 0.0011, 0.0121], ["C", 0.6673, 0.1643, 0.0117], ["C", 0.8319, 0.5016, 0.0129], ["C", 0.9992, 0.83, 0.0114], ["C", 0.002, 0.3366, 0.0121], ["Si", 0.1663, 0.6658, 0.0505], ["Si", 0.3328, 0.9993, 0.051], ["Si", 0.1662, 0.1662, 0.0513], ["Si", 0.3336, 0.5002, 0.0507], ["Si", 0.4985, 0.8325, 0.0504], ["Si", 0.5011, 0.3346, 0.0506], ["Si", 0.6664, 0.6675, 0.0506], ["Si", 0.8345, 0.0002, 0.0505], ["Si", 0.6666, 0.1659, 0.0503], ["Si", 0.8332, 0.5005, 0.0507], ["Si", 0.9997, 0.8324, 0.0503], ["Si", 0.0004, 0.3343, 0.0505], ["C", 0.1667, 0.5, 0.0633], ["C", 0.3333, 0.8333, 0.0633], ["C", 0.1667, 1.0, 0.0633], ["C", 0.3333, 0.3333, 0.0633], ["C", 0.5, 0.6667, 0.0633], ["C", 0.5, 0.1667, 0.0633], ["C", 0.6667, 0.5, 0.0633], ["C", 0.8333, 0.8333, 0.0633], ["C", 0.6667, 1.0, 0.0633], ["C", 0.8333, 0.3333, 0.0633], ["C", 0.0, 0.6667, 0.0633], ["C", 0.0, 0.1667, 0.0633], ["Si", 0.1667, 0.5, 0.1014], ["Si", 0.3333, 0.8333, 0.1014], ["Si", 0.1667, 1.0, 0.1014], ["Si", 0.3333, 0.3333, 0.1014], ["Si", 0.5, 0.6667, 0.1014], ["Si", 0.5, 0.1667, 0.1014], ["Si", 0.6667, 0.5, 0.1014], ["Si", 0.8333, 0.8333, 0.1014], ["Si", 0.6667, 1.0, 0.1014], ["Si", 0.8333, 0.3333, 0.1014], ["Si", 0.0, 0.6667, 0.1014], ["Si", 0.0, 0.1667, 0.1014], ["C", 0.1667, 0.6667, 0.1142], ["C", 0.3333, 0.0, 0.1142], ["C", 0.1667, 0.1667, 0.1142], ["C", 0.3333, 0.5, 0.1142], ["C", 0.5, 0.8333, 0.1142], ["C", 0.5, 0.3333, 0.1142], ["C", 0.6667, 0.6667, 0.1142], ["C", 0.8333, 0.0, 0.1142], ["C", 0.6667, 0.1667, 0.1142], ["C", 0.8333, 0.5, 0.1142], ["C", 0.0, 0.8333, 0.1142], ["C", 0.0, 0.3333, 0.1142], ["Si", 0.1667, 0.6667, 0.1522], ["Si", 0.3333, 0.0, 0.1522], ["Si", 0.1667, 0.1667, 0.1522], ["Si", 0.3333, 0.5, 0.1522], ["Si", 0.5, 0.8333, 0.1522], ["Si", 0.5, 0.3333, 0.1522], ["Si", 0.6667, 0.6667, 0.1522], ["Si", 0.8333, 0.0, 0.1522], ["Si", 0.6667, 0.1667, 0.1522], ["Si", 0.8333, 0.5, 0.1522], ["Si", 0.0, 0.8333, 0.1522], ["Si", 0.0, 0.3333, 0.1522], ["C", 1.0, 0.5, 0.1647], ["C", 0.1667, 0.8333, 0.1647], ["C", 0.0, 0.0, 0.1647], ["C", 0.1667, 0.3333, 0.1647], ["C", 0.3333, 0.6667, 0.1647], ["C", 0.3333, 0.1667, 0.1647], ["C", 0.5, 0.5, 0.1647], ["C", 0.6667, 0.8333, 0.1647], ["C", 0.5, 1.0, 0.1647], ["C", 0.6667, 0.3333, 0.1647], ["C", 0.8333, 0.6667, 0.1647], ["C", 0.8333, 0.1667, 0.1647], ["Si", 1.0, 0.5, 0.2029], ["Si", 0.1667, 0.8333, 0.2029], ["Si", 0.0, 0.0, 0.2029], ["Si", 0.1667, 0.3333, 0.2029], ["Si", 0.3333, 0.6667, 0.2029], ["Si", 0.3333, 0.1667, 0.2029], ["Si", 0.5, 0.5, 0.2029], ["Si", 0.6667, 0.8333, 0.2029], ["Si", 0.5, 1.0, 0.2029], ["Si", 0.6667, 0.3333, 0.2029], ["Si", 0.8333, 0.6667, 0.2029], ["Si", 0.8333, 0.1667, 0.2029], ["C", 0.1667, 0.6667, 0.2156], ["C", 0.3333, 0.0, 0.2156], ["C", 0.1667, 0.1667, 0.2156], ["C", 0.3333, 0.5, 0.2156], ["C", 0.5, 0.8333, 0.2156], ["C", 0.5, 0.3333, 0.2156], ["C", 0.6667, 0.6667, 0.2156], ["C", 0.8333, 0.0, 0.2156], ["C", 0.6667, 0.1667, 0.2156], ["C", 0.8333, 0.5, 0.2156], ["C", 0.0, 0.8333, 0.2156], ["C", 0.0, 0.3333, 0.2156], ["H", 0.1667, 0.6667, 0.2372], ["H", 0.3333, 0.0, 0.2372], ["H", 0.1667, 0.1667, 0.2372], ["H", 0.3333, 0.5, 0.2372], ["H", 0.5, 0.8333, 0.2372], ["H", 0.5, 0.3333, 0.2372], ["H", 0.6667, 0.6667, 0.2372], ["H", 0.8333, 0.0, 0.2372], ["H", 0.6667, 0.1667, 0.2372], ["H", 0.8333, 0.5, 0.2372], ["H", 0.0, 0.8333, 0.2372], ["H", 0.0, 0.3333, 0.2372], ["O", 0.2089, 0.7534, 0.9099], ["O", 0.6897, 0.5808, 0.6479], ["O", 0.3522, 0.9615, 0.6272], ["Si", 0.1084, 0.5381, 0.7301], ["Nb", 0.1295, 0.7184, 0.8299], ["Si", 0.2425, 0.4618, 0.8333], ["O", 0.076, 0.2275, 0.7343], ["O", 0.5413, 0.6984, 0.6292], ["Si", 0.1839, 0.165, 0.6751], ["O", 0.0082, 0.5074, 0.583], ["O", 0.0445, 0.5703, 0.7576], ["O", 0.5927, 0.6111, 0.7261], ["Nb", 0.5026, 0.1564, 0.6072], ["Nb", 0.3712, 0.37, 0.8866], ["O", 0.2881, 0.1589, 0.8797], ["O", 0.3136, 0.6426, 0.9654], ["O", 0.2836, 0.2095, 0.6482], ["Si", 0.2347, 0.3582, 0.7436], ["O", 0.9965, 0.3976, 0.7119], ["O", 0.333, 0.1718, 0.9698], ["O", 0.2164, 0.6017, 0.8303], ["O", 0.5411, 0.4403, 0.8743], ["O", 0.5187, 0.5187, 0.5873], ["O", 0.4731, 0.9885, 0.9672], ["Si", 0.8606, 0.9946, 0.6736], ["O", 0.7973, 0.0224, 0.6457], ["O", 0.0451, 0.1301, 0.9212], ["Nb", 0.8253, 0.4565, 0.9387], ["Nb", 0.6876, 0.66, 0.6138], ["Nb", 0.1897, 0.8725, 0.7098], ["O", 0.6433, 0.31, 0.5847], ["O", 0.0024, 0.0112, 0.5843], ["O", 0.1701, 0.6868, 0.713], ["O", 0.2877, 0.4646, 0.6342], ["O", 0.1814, 0.3205, 0.9682], ["O", 0.8658, 0.1765, 0.9672], ["Si", 0.6383, 0.8614, 0.9355], ["Si", 0.1455, 0.6534, 0.5941], ["Nb", 0.2342, 0.2896, 0.6159], ["O", 0.2424, 0.5111, 0.7366], ["O", 0.6885, 0.3392, 0.9674], ["O", 0.0413, 0.0094, 0.9671], ["Si", 0.0619, 0.7273, 0.8943], ["O", 0.4631, 0.5528, 0.6763], ["Nb", 0.9173, 0.1947, 0.9314], ["O", 0.9366, 0.6177, 0.9146], ["O", 0.037, 0.6537, 0.8639], ["O", 0.5382, 0.263, 0.7305], ["O", 0.7991, 0.6498, 0.9664], ["O", 0.258, 0.1188, 0.6998], ["O", 0.0834, 0.0532, 0.8456], ["O", 0.2731, 0.1034, 0.7571], ["O", 0.9385, 0.7561, 0.7735], ["O", 0.1256, 0.6507, 0.6264], ["O", 0.8231, 0.3053, 0.9198], ["O", 0.388, 0.5053, 0.816], ["O", 0.3632, 0.3371, 0.7302], ["Si", 0.4127, 0.6072, 0.65], ["O", 0.3935, 0.5455, 0.9105], ["O", 0.7182, 0.5049, 0.703], ["O", 0.0471, 0.0522, 0.7945], ["O", 0.8113, 0.6477, 0.5854], ["O", 0.0668, 0.8825, 0.7334], ["O", 0.0711, 0.8844, 0.889], ["O", 0.5931, 0.2149, 0.6368], ["Nb", 0.2783, 0.4789, 0.9398], ["O", 0.2926, 0.0186, 0.9269], ["Si", 0.6558, 0.5995, 0.9462], ["Nb", 0.86, 0.0126, 0.6091], ["O", 0.8309, 0.1408, 0.5852], ["O", 0.9708, 0.5963, 0.807], ["O", 0.8471, 0.8374, 0.6238], ["O", 0.776, 0.49, 0.7614], ["Si", 0.1734, 0.0051, 0.8659], ["O", 0.0254, 0.0221, 0.6707], ["O", 0.3671, 0.0015, 0.7226], ["O", 0.7665, 0.828, 0.6845], ["O", 0.6966, 0.8444, 0.5858], ["O", 0.3181, 0.3108, 0.9273], ["Nb", 0.1105, 0.9436, 0.7743], ["O", 0.1878, 0.864, 0.7975], ["O", 0.7591, 0.0123, 0.9217], ["O", 0.1464, 0.2902, 0.6847], ["O", 0.109, 0.3007, 0.8239], ["O", 0.1825, 0.8223, 0.967], ["O", 0.1561, 0.8539, 0.6717], ["O", 0.664, 0.8647, 0.9679], ["O", 0.8695, 0.1126, 0.696], ["Nb", 0.2005, 0.1182, 0.9412], ["O", 0.0994, 0.3992, 0.9245], ["O", 0.2273, 0.9098, 0.8482], ["O", 0.5094, 0.5279, 0.9661], ["O", 0.2974, 0.6622, 0.5848], ["O", 0.3587, 0.7178, 0.661], ["Nb", 0.3273, 0.8703, 0.9397], ["O", 0.6654, 0.7282, 0.9277], ["Si", 0.3792, 0.3823, 0.7952], ["Si", 0.9303, 0.5999, 0.7746], ["Nb", 0.6592, 0.6216, 0.6869], ["O", 0.976, 0.5034, 0.9661], ["O", 0.6613, 0.4785, 0.928], ["Nb", 0.2564, 0.805, 0.6472], ["O", 0.2454, 0.3526, 0.7755], ["O", 0.5207, 0.4306, 0.7775], ["O", 0.4838, 0.8418, 0.9265], ["O", 0.1847, 0.34, 0.5831], ["O", 0.1513, 0.8014, 0.5837], ["O", 0.5169, 0.0128, 0.5854], ["O", 0.3358, 0.1882, 0.5892], ["Nb", 0.6101, 0.4589, 0.7411], ["Si", 0.3619, 0.1681, 0.7281], ["O", 0.0469, 0.1806, 0.6245], ["Si", 0.1337, 0.1612, 0.8198], ["Si", 0.0144, 0.2561, 0.706], ["O", 0.3086, 0.2327, 0.8137], ["O", 0.2656, 0.4305, 0.8642]]}, "definitions": "The barrier for holes is the channel's valence edge less the insulator's, and that for electrons is the insulator's conduction edge less the channel's. By our own rule, the glass's valence edge passes over one filled level for every 20 anions, which in oxides usually puts it 0.2 to 0.7 eV under the highest, and with nitrogen can put it further. Its conduction edge passes over up to as many empty levels that are spread over fewer than ten atoms.", "run_times": ["r²SCAN and HSE06 on the channel's crystal (8 atoms): 8 s on 16 vCPUs (Intel Xeon).", "melt, quench and vibrations of the glass with PET-MAD, 6 runs (104 atoms): 958 to 1,610 s each on 4 vCPUs (AMD EPYC, Intel Xeon).", "r²SCAN relaxation of the glass in the DFT code, 6 runs (104 atoms): 196 to 941 s each on 16 vCPUs (AMD EPYC, Intel Xeon).", "levels of the glass in the DFT code, once with HSE06 and twice with dielectric-dependent PBE0, 6 runs (104 atoms): 243 to 630 s each on 16 vCPUs (AMD EPYC, Intel Xeon).", "melt and quench of the insulator on the channel with PET-MAD, 10 runs (284 atoms): 735 to 2,336 s each on 16 vCPUs (AMD EPYC, Intel Xeon).", "r²SCAN relaxation of the stack in the DFT code, 10 runs (380 atoms): 230 to 624 s each on 16 vCPUs (AMD EPYC, Intel Xeon)."]}